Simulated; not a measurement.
{"formula": "KFeH4P4O14", "space_group": "P-1", "property": "infrared spectrum", "method": {"name": "r²SCAN+U+rVV10 (U = 2.5 eV on Fe), from the harmonic vibrations at Γ and the Born charges, with those charges from Berry phases, and with the electronic permittivity in HSE06", "program": "dft", "known_error": "In our tests of r²SCAN on 200 measured infrared and Raman lines of 41 crystals, half of the frequencies were within 1.6% and nine in ten within 7%, soft ones worst, but no intensity was compared with a measurement; none of those tests was on a magnet."}, "notes": ["In our tests HSE06's electronic permittivity was 5% below the measured one in MnO, and 7 to 25% below PBEsol+U's in four oxides.", "By symmetry, the optical modes are 33Ag, seen in Raman spectra alone; and 36Au, seen in infrared spectra alone.", "Only a few kinds of bond are examined in naming a mode's motion, so it may also stretch others.", "The lines are at their harmonic, transverse frequencies. Stability away from Γ wasn't calculated. Intensities are areas, averaged over directions and for a mole of the formula as it's written. A relative one has the largest as 100, and is null where symmetry forbids the line. Only the main shares of the kinetic energy are given.", "The remaining notes are on the crystal's structure and ground state.", "In our tests on oxides, the gap in r²SCAN with a U missed measured ones by 0.5 eV on average, and was about as often too wide as too narrow.", "r²SCAN+U+rVV10 can choose the wrong magnetic order, or give one to a crystal that really has none."], "caution": "Some of these results are doubtful; see the notes after them.", "values": {"infrared_active_lines": 36, "strongest_line_cm-1": 2672, "its_intensity_km_per_mol": 8514, "total_intensity_km_per_mol": 32544, "highest_polar_longitudinal_frequency_cm-1": 3017, "lines": [{"frequency_cm-1": 75, "symmetry": "Ag", "relative_intensity": null, "raman_active": true, "kinetic_energy": "O 83%, P 16%"}, {"frequency_cm-1": 76, "symmetry": "Au", "relative_intensity": 0, "raman_active": false, "kinetic_energy": "O 46%, K 39%"}, {"frequency_cm-1": 90, "symmetry": "Au", "relative_intensity": 0, "raman_active": false, "kinetic_energy": "K 65%, O 27%"}, {"frequency_cm-1": 97, "symmetry": "Ag", "relative_intensity": null, "raman_active": true, "kinetic_energy": "O 80%, P 19%"}, {"frequency_cm-1": 105, "symmetry": "Au", "relative_intensity": 0, "raman_active": false, "kinetic_energy": "K 59%, O 32%"}, {"frequency_cm-1": 135, "symmetry": "Au", "relative_intensity": 0, "raman_active": false, "kinetic_energy": "O 65%, K 25%"}, {"frequency_cm-1": 138, "symmetry": "Ag", "relative_intensity": null, "raman_active": true, "kinetic_energy": "O 76%, P 23%"}, {"frequency_cm-1": 165, "symmetry": "Ag", "relative_intensity": null, "raman_active": true, "kinetic_energy": "O 75%, P 24%"}, {"frequency_cm-1": 170, "symmetry": "Au", "relative_intensity": 0, "raman_active": false, "kinetic_energy": "O 39%, K 37%"}, {"frequency_cm-1": 171, "symmetry": "Ag", "relative_intensity": null, "raman_active": true, "kinetic_energy": "O 80%, P 18%", "motion": "turns H₂P₂O₇ groups"}, {"frequency_cm-1": 174, "symmetry": "Au", "relative_intensity": 0, "raman_active": false, "kinetic_energy": "O 48%, K 29%"}, {"frequency_cm-1": 205, "symmetry": "Au", "relative_intensity": 3, "raman_active": false, "kinetic_energy": "O 63%, Fe 25%"}, {"frequency_cm-1": 211, "symmetry": "Ag", "relative_intensity": null, "raman_active": true, "kinetic_energy": "O 71%, P 28%"}, {"frequency_cm-1": 227, "symmetry": "Au", "relative_intensity": 5, "raman_active": false, "kinetic_energy": "O 66%, Fe 25%"}, {"frequency_cm-1": 232, "symmetry": "Ag", "relative_intensity": null, "raman_active": true, "kinetic_energy": "O 77%, P 22%"}, {"frequency_cm-1": 240, "symmetry": "Au", "relative_intensity": 0, "raman_active": false, "kinetic_energy": "O 68%, Fe 18%", "motion": "bends H₂P₂O₇ groups"}, {"frequency_cm-1": 248, "symmetry": "Ag", "relative_intensity": null, "raman_active": true, "kinetic_energy": "O 90%", "motion": "bends H₂P₂O₇ groups"}, {"frequency_cm-1": 266, "symmetry": "Au", "relative_intensity": 0, "raman_active": false, "kinetic_energy": "Fe 44%, O 41%"}, {"frequency_cm-1": 282, "symmetry": "Au", "relative_intensity": 4, "raman_active": false, "kinetic_energy": "O 58%, Fe 36%"}, {"frequency_cm-1": 287, "symmetry": "Au", "relative_intensity": 1, "raman_active": false, "kinetic_energy": "O 89%", "motion": "bends H₂P₂O₇ groups"}, {"frequency_cm-1": 288, "symmetry": "Ag", "relative_intensity": null, "raman_active": true, "kinetic_energy": "O 94%", "motion": "bends H₂P₂O₇ groups"}, {"frequency_cm-1": 296, "symmetry": "Ag", "relative_intensity": null, "raman_active": true, "kinetic_energy": "O 91%", "motion": "bends H₂P₂O₇ groups"}, {"frequency_cm-1": 323, "symmetry": "Au", "relative_intensity": 0, "raman_active": false, "kinetic_energy": "O 85%", "motion": "bends H₂P₂O₇ groups"}, {"frequency_cm-1": 345, "symmetry": "Au", "relative_intensity": 1, "raman_active": false, "kinetic_energy": "O 76%, P 16%", "motion": "bends H₂P₂O₇ groups"}, {"frequency_cm-1": 345, "symmetry": "Ag", "relative_intensity": null, "raman_active": true, "kinetic_energy": "O 79%, P 19%", "motion": "bends H₂P₂O₇ groups"}, {"frequency_cm-1": 356, "symmetry": "Ag", "relative_intensity": null, "raman_active": true, "kinetic_energy": "O 79%, P 18%", "motion": "bends H₂P₂O₇ groups"}, {"frequency_cm-1": 368, "symmetry": "Au", "relative_intensity": 2, "raman_active": false, "kinetic_energy": "O 57%, Fe 29%"}, {"frequency_cm-1": 393, "symmetry": "Au", "relative_intensity": 2, "raman_active": false, "kinetic_energy": "O 87%", "motion": "bends H₂P₂O₇ groups"}, {"frequency_cm-1": 402, "symmetry": "Ag", "relative_intensity": null, "raman_active": true, "kinetic_energy": "O 98%", "motion": "bends H₂P₂O₇ groups"}, {"frequency_cm-1": 464, "symmetry": "Ag", "relative_intensity": null, "raman_active": true, "kinetic_energy": "O 76%, P 22%", "motion": "bends H₂P₂O₇ groups"}, {"frequency_cm-1": 481, "symmetry": "Au", "relative_intensity": 3, "raman_active": false, "kinetic_energy": "O 78%, P 20%", "motion": "bends H₂P₂O₇ groups"}, {"frequency_cm-1": 495, "symmetry": "Ag", "relative_intensity": null, "raman_active": true, "kinetic_energy": "O 83%", "motion": "bends H₂P₂O₇ groups"}, {"frequency_cm-1": 502, "symmetry": "Au", "relative_intensity": 7, "raman_active": false, "kinetic_energy": "O 73%, P 23%", "motion": "bends H₂P₂O₇ groups"}, {"frequency_cm-1": 518, "symmetry": "Ag", "relative_intensity": null, "raman_active": true, "kinetic_energy": "O 76%, P 21%", "motion": "bends H₂P₂O₇ groups"}, {"frequency_cm-1": 522, "symmetry": "Ag", "relative_intensity": null, "raman_active": true, "kinetic_energy": "O 69%, P 28%", "motion": "bends H₂P₂O₇ groups"}, {"frequency_cm-1": 525, "symmetry": "Au", "relative_intensity": 4, "raman_active": false, "kinetic_energy": "O 81%, P 15%", "motion": "bends H₂P₂O₇ groups"}, {"frequency_cm-1": 533, "symmetry": "Ag", "relative_intensity": null, "raman_active": true, "kinetic_energy": "O 75%, P 23%", "motion": "bends H₂P₂O₇ groups"}, {"frequency_cm-1": 544, "symmetry": "Au", "relative_intensity": 9, "raman_active": false, "kinetic_energy": "O 62%, P 31%", "motion": "bends H₂P₂O₇ groups"}, {"frequency_cm-1": 573, "symmetry": "Au", "relative_intensity": 3, "raman_active": false, "kinetic_energy": "O 70%, P 22%", "motion": "bends H₂P₂O₇ groups"}, {"frequency_cm-1": 591, "symmetry": "Au", "relative_intensity": 1, "raman_active": false, "kinetic_energy": "O 77%, P 20%", "motion": "bends H₂P₂O₇ groups"}, {"frequency_cm-1": 602, "symmetry": "Ag", "relative_intensity": null, "raman_active": true, "kinetic_energy": "O 80%, P 18%", "motion": "bends H₂P₂O₇ groups"}, {"frequency_cm-1": 722, "symmetry": "Au", "relative_intensity": 2, "raman_active": false, "kinetic_energy": "O 49%, P 49%", "motion": "stretches P–O"}, {"frequency_cm-1": 746, "symmetry": "Ag", "relative_intensity": null, "raman_active": true, "kinetic_energy": "O 51%, P 47%", "motion": "stretches P–O"}, {"frequency_cm-1": 766, "symmetry": "Ag", "relative_intensity": null, "raman_active": true, "kinetic_energy": "H 94%", "motion": "bends H₂P₂O₇ groups"}, {"frequency_cm-1": 805, "symmetry": "Au", "relative_intensity": 6, "raman_active": false, "kinetic_energy": "H 94%", "motion": "bends H₂P₂O₇ groups"}, {"frequency_cm-1": 923, "symmetry": "Ag", "relative_intensity": null, "raman_active": true, "kinetic_energy": "H 51%, O 40%"}, {"frequency_cm-1": 926, "symmetry": "Au", "relative_intensity": 17, "raman_active": false, "kinetic_energy": "H 61%, O 31%", "motion": "bends H₂P₂O₇ groups"}, {"frequency_cm-1": 948, "symmetry": "Ag", "relative_intensity": null, "raman_active": true, "kinetic_energy": "H 45%, O 44%"}, {"frequency_cm-1": 949, "symmetry": "Au", "relative_intensity": 5, "raman_active": false, "kinetic_energy": "O 54%, H 32%", "motion": "stretches P–O"}, {"frequency_cm-1": 985, "symmetry": "Ag", "relative_intensity": null, "raman_active": true, "kinetic_energy": "O 85%", "motion": "stretches P–O"}, {"frequency_cm-1": 993, "symmetry": "Au", "relative_intensity": 10, "raman_active": false, "kinetic_energy": "O 83%", "motion": "stretches P–O"}, {"frequency_cm-1": 1010, "symmetry": "Au", "relative_intensity": 0, "raman_active": false, "kinetic_energy": "O 71%, P 26%", "motion": "stretches P–O"}, {"frequency_cm-1": 1014, "symmetry": "Ag", "relative_intensity": null, "raman_active": true, "kinetic_energy": "O 66%, P 31%", "motion": "stretches P–O"}, {"frequency_cm-1": 1061, "symmetry": "Ag", "relative_intensity": null, "raman_active": true, "kinetic_energy": "O 67%, P 28%", "motion": "stretches P–O"}, {"frequency_cm-1": 1063, "symmetry": "Au", "relative_intensity": 33, "raman_active": false, "kinetic_energy": "O 61%, P 28%", "motion": "stretches P–O"}, {"frequency_cm-1": 1087, "symmetry": "Au", "relative_intensity": 20, "raman_active": false, "kinetic_energy": "O 66%, P 31%", "motion": "stretches P–O"}, {"frequency_cm-1": 1089, "symmetry": "Ag", "relative_intensity": null, "raman_active": true, "kinetic_energy": "O 65%, P 29%", "motion": "stretches P–O"}, {"frequency_cm-1": 1123, "symmetry": "Au", "relative_intensity": 25, "raman_active": false, "kinetic_energy": "O 53%, P 34%", "motion": "stretches P–O antisymmetrically"}, {"frequency_cm-1": 1124, "symmetry": "Ag", "relative_intensity": null, "raman_active": true, "kinetic_energy": "O 57%, P 38%", "motion": "stretches P–O antisymmetrically"}, {"frequency_cm-1": 1167, "symmetry": "Au", "relative_intensity": 17, "raman_active": false, "kinetic_energy": "O 43%, P 31%, H 26%", "motion": "stretches P–O antisymmetrically"}, {"frequency_cm-1": 1199, "symmetry": "Au", "relative_intensity": 2, "raman_active": false, "kinetic_energy": "H 53%, O 25%, P 23%", "motion": "bends H₂P₂O₇ groups"}, {"frequency_cm-1": 1211, "symmetry": "Ag", "relative_intensity": null, "raman_active": true, "kinetic_energy": "H 70%, O 15%", "motion": "bends H₂P₂O₇ groups"}, {"frequency_cm-1": 1220, "symmetry": "Ag", "relative_intensity": null, "raman_active": true, "kinetic_energy": "O 54%, P 36%", "motion": "stretches P–O antisymmetrically"}, {"frequency_cm-1": 1293, "symmetry": "Au", "relative_intensity": 6, "raman_active": false, "kinetic_energy": "H 87%", "motion": "bends H₂P₂O₇ groups"}, {"frequency_cm-1": 1341, "symmetry": "Ag", "relative_intensity": null, "raman_active": true, "kinetic_energy": "H 92%", "motion": "bends H₂P₂O₇ groups"}, {"frequency_cm-1": 2672, "symmetry": "Au", "relative_intensity": 100, "raman_active": false, "kinetic_energy": "H 92%", "motion": "stretches O–H"}, {"frequency_cm-1": 2689, "symmetry": "Ag", "relative_intensity": null, "raman_active": true, "kinetic_energy": "H 92%", "motion": "stretches O–H"}, {"frequency_cm-1": 2816, "symmetry": "Ag", "relative_intensity": null, "raman_active": true, "kinetic_energy": "H 92%", "motion": "stretches O–H"}, {"frequency_cm-1": 2920, "symmetry": "Au", "relative_intensity": 90, "raman_active": false, "kinetic_energy": "H 93%", "motion": "stretches O–H"}]}, "structure": {"cell": {"a": 4.953, "b": 7.377, "c": 7.704, "alpha": 82.73, "beta": 83.56, "gamma": 75.21}, "sites": [["K", "1a", 0, 0, 0], ["Fe", "1c", 0, 0.5, 0], ["H", "2i", 0.115, 0.7897, 0.4205], ["H", "2i", 0.3096, -0.0082, 0.6147], ["P", "2i", 0.3192, 0.2332, 0.32], ["P", "2i", 0.4184, 0.611, 0.2371], ["O", "2i", 0.1762, 0.2657, 0.1518], ["O", "2i", 0.1711, 0.1566, 0.482], ["O", "2i", 0.2596, 0.6361, 0.0751], ["O", "2i", 0.2716, 0.4096, 0.7992], ["O", "2i", 0.3016, 0.7797, 0.3474], ["O", "2i", 0.3578, 0.433, 0.3613], ["O", "2i", 0.3799, 0.8939, 0.7147]], "relaxed_in": "r²SCAN+U+rVV10 (U = 2.5 eV on Fe)", "starting_structure": "a calculated one from the Open Quantum Materials Database"}, "ground_state": {"method": "r²SCAN+U+rVV10", "program": "dft", "energy_above_hull_meV_per_atom": 0, "magnetic_order": "antiferromagnetic"}, "notes_on_the_results": {"notes": ["The second strongest line, at 2920 cm⁻¹, is 90% as strong as the strongest, so a small error could make them change places.", "The Born charges, as means over directions and each element's atoms, are 1.24 for K, 3.59 for Fe, 0.94 for H, 3.63 for P and −1.65 for O. A line's dipole needn't follow from the mean Born charges, since their principal values run from 2.75 to 4.34 for Fe, from 0.33 to 2.10 for H, from 2.92 to 4.41 for P and from −3.03 to −0.82 for O.", "A proton lies in a short hydrogen bond, which harmonic vibrations describe poorly."]}, "run_times": {"this_property": ["r²SCAN+U+rVV10 finite-difference Γ-point phonons with their ground state (48 atoms, 18 k-points, spin-polarised): 22 min on 16 vCPUs (AMD EPYC).", "r²SCAN+U+rVV10 single point with Berry-phase polarisation, 73 runs (48 atoms, 3×3×3 k-mesh, spin-polarised): 14 to 40 s each on 16 vCPUs (AMD EPYC), summing to 38 min.", "HSE06 single point (48 atoms, 8 k-points, spin-polarised): 38 s on 16 vCPUs (AMD EPYC).", "HSE06 DFPT permittivity and Born charges with their ground state (48 atoms, 8 k-points, further k-points of its own for the field's response, spin-polarised): 10 min on 32 vCPUs (AMD EPYC).", "Together these used 22 vCPU-hours."]}}